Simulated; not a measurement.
{"reaction": "PH2Me → PH + CH4", "what": "Reductive elimination of H–Me from methylphosphine, in the gas", "ligands": {"Me": "methyl"}, "about": "Each species is calculated as one uncharged molecule in vacuum, in its lowest form found, whatever its form in a real solid, liquid or vapour. Molecules are chosen to fill series, and some have never been made.", "series": ["Reductive elimination of H–Me from MH2Me, in the gas", "Reductive elimination of H–X from PH2X, in the gas"], "method": {"program": "The DFT code, in Gaussian basis sets, with all electrons and scalar relativity (X2C).", "structures": "Shapes, conformers and spins were searched with the learned potential OrbMol-v2. The lowest few of each spin were then relaxed in PBE0-D3(BJ), which also gave the harmonic vibrations. That used x2c-TZVPPall on C and H, and the energies' basis on other atoms.", "energies": "Single points on those structures, each with a search for lower electronic states, in x2c-TZVPPall (quadruple zeta from K on) with added diffuse functions, and with no counterpoise correction. Open shells are unrestricted, and so is a singlet where that lowers it. Each species has the spin that is lowest in ωB97M-V, which is the main method. ωB97M(2) is a double hybrid.", "CCSD(T)": "On restricted Hartree–Fock orbitals, in x2c-TZVPPall, plus MP2's change on going to x2c-QZVPPall with added diffuse functions. Hf to Hg instead have cc-pwCVTZ-PP and cc-pwCVQZ-PP, with core potentials. The valence is correlated, with any shells just under it, and the rest is frozen. It isn't extrapolated to a complete basis.", "thermal_terms": "An ideal gas at 1 bar, of rigid rotors with PBE0-D3(BJ)'s unscaled harmonic vibrations. The entropy of modes under about 100 cm⁻¹ is damped by Grimme's formula. Only one conformer counts, so entropies and free energies of floppy molecules are rough. All the methods share these terms, and the spin–orbit shift.", "charges_and_bond_orders": "Intrinsic charges and spin populations come from the DFT code's own form of intrinsic atomic orbitals, and bond orders are Wiberg–Mayer indices in similar orbitals.", "spin_orbit_coupling": "Only degenerate radicals' first-order lowering is counted, from their PBE0 orbitals, or for a free atom from the DFT code's built-in PBE atom."}, "check_against_measurements": "This reaction counts as unchecked, as the check had too few cases like it. On 16 measured enthalpies of reductive elimination (of H2, CH4, SiH4 or a halogen, mostly from groups 13 and 14), ωB97M-V is off by a mean of 11 kJ/mol (3.7%), and passes the marks that were set beforehand.", "check_of_the_search": "Of 139 random reactions that were searched again, with 2.5 times the effort and other random starts, 0 of 263 species and 2 of 32 saddles came out over 4 kJ/mol lower. The largest fall in a barrier was 41 kJ/mol (13%). The reaction enthalpies moved by a mean of 0.1 kJ/mol (0.04%). That leaves out 1 whose repeat hadn't ended.", "doubts": ["Some of these results are doubtful; see the notes after them."], "products_less_reactants": {"enthalpy_at_298_K_kJ_per_mol": {"ωB97M-V": 192.0, "PBE0-D3(BJ)": 184.5, "r²SCAN-D4": 176.2, "ωB97M(2)": 185.3, "CCSD(T)": 176.0}, "agreement": "The 5 values agree on its sign. They span 16 kJ/mol, or 8% of ωB97M-V's.", "its_parts_kJ_per_mol": {"ωB97M-V electronic energy": 197.0, "spin–orbit shift": 0.0, "PBE0-D3(BJ) zero-point energy": -11.2, "heating to 298 K": 6.3}, "PBE0-D3(BJ)_entropy_at_298_K_J_per_mol_K": 124, "ωB97M-V_Gibbs_energy_at_1_bar_kJ_per_mol": {"298 K": 155, "500 K": 130, "700 K": 105}, "D3(BJ)_dispersion's_part_of_PBE0's_value_kJ_per_mol": 5.1}, "barrier": {"path": "One step, in the reactant's spin, in which a hydrogen moves from the centre to the ligand, which leaves. No other mechanism was searched, and one may be faster. No saddle in the product's spin was searched, nor the crossing to it, so the real rate may be higher or lower by powers of ten.", "search": "It's the lowest found in 16 tries with the learned potential OrbMol-v2, refined in PBE0-D3(BJ). It was followed downhill to both sides in PBE0-D3(BJ) too.", "check_against_measurements": "This reaction counts as unchecked, as the check had too few cases like it. A check on 9 measured activation energies (of β-hydride elimination from alkyls of B, Al and Ga, and of the decay of SiH4, Si2H6 and GeH4) missed its marks, as only 5 gave a saddle in PBE0. With ωB97M-V added for such saddles, 9 of the same cases give one, and ωB97M-V is off by a mean of 10 kJ/mol (6.3%), and most on Si2H6, whose saddle lies under its products. Its changes between like molecules are 83% off, and too few are clear for a verdict.", "notes": ["The saddle is a singlet, and leads to products of that spin or to their complex. Reaching the triplet product needs a change of spin, and a saddle in that spin may lie lower."], "from_the_separate_reactants_to_the_saddle_without_tunnelling": {"enthalpy_at_298_K_kJ_per_mol": {"ωB97M-V": 258.0, "PBE0-D3(BJ)": 262.6, "r²SCAN-D4": 258.5, "ωB97M(2)": 261.6, "CCSD(T)": 259.2}, "agreement": "The 5 values agree on its sign. They span 5 kJ/mol, or 2% of ωB97M-V's.", "its_parts_kJ_per_mol": {"ωB97M-V electronic energy": 265.1, "spin–orbit shift": 0.0, "PBE0-D3(BJ) zero-point energy": -8.3, "heating to 298 K": 1.1}, "PBE0-D3(BJ)_entropy_at_298_K_J_per_mol_K": 16, "ωB97M-V_Gibbs_energy_at_1_bar_kJ_per_mol": {"298 K": 253, "500 K": 250, "700 K": 247}, "D3(BJ)_dispersion's_part_of_PBE0's_value_kJ_per_mol": 0.0}, "saddle_in_PBE0-D3(BJ)": {"imaginary_wavenumber_cm⁻¹": 607, "breaking": [{"bond": "P–H", "length_Å": 1.716, "order": 0.29}, {"bond": "P–C", "length_Å": 2.473, "order": 0.36}], "forming": [{"bond": "C–H", "length_Å": 1.174, "order": 0.68}], "moving_hydrogen's_intrinsic_charge_e": 0.17, "centre's_intrinsic_charge_e": -0.16, "atoms_Å": "P 0.000 0.000 0.000; H -0.641 -1.186 0.456; H -1.158 0.837 0.951; C -0.869 1.032 2.072; H -0.559 0.156 2.627; H -1.862 1.361 2.390; H -0.147 1.838 2.141"}}, "rates": {"method": "Transition-state theory for this one path, with no tunnelling or recrossing. It's capped where the step or its reverse would outrun the collisions of hard spheres 5 Å across. No saddle in the product's spin was searched, nor the crossing to it, so the real rate may be higher or lower by powers of ten. It's the forward rate alone, in the high-pressure limit, so a small molecule at a reactor's pressure can be far slower, and a surface far faster. The rates aren't checked against measurements, and an error of 10 kJ/mol changes one 8-fold at 300 °C. The methods share their entropies, whose error can be tenfold too, and isn't in the spread.", "200 °C": {"log10_of_the_rate_per_s": {"ωB97M-V": -14.6, "PBE0-D3(BJ)": -15.2, "r²SCAN-D4": -14.7, "ωB97M(2)": -15.0, "CCSD(T)": -14.8}, "spread_across_methods_in_powers_of_ten": 0.5, "in_ωB97M-V": {"set_by": "the saddle", "ΔH_kJ_per_mol": 258, "log10_of_the_prefactor_of_exp(−ΔH/RT)_per_s": 13.8}}, "300 °C": {"log10_of_the_rate_per_s": {"ωB97M-V": -9.6, "PBE0-D3(BJ)": -10.0, "r²SCAN-D4": -9.6, "ωB97M(2)": -9.9, "CCSD(T)": -9.7}, "spread_across_methods_in_powers_of_ten": 0.4, "in_ωB97M-V": {"set_by": "the saddle", "ΔH_kJ_per_mol": 257, "log10_of_the_prefactor_of_exp(−ΔH/RT)_per_s": 13.9}}, "400 °C": {"log10_of_the_rate_per_s": {"ωB97M-V": -6.1, "PBE0-D3(BJ)": -6.4, "r²SCAN-D4": -6.1, "ωB97M(2)": -6.3, "CCSD(T)": -6.2}, "spread_across_methods_in_powers_of_ten": 0.4, "in_ωB97M-V": {"set_by": "the saddle", "ΔH_kJ_per_mol": 257, "log10_of_the_prefactor_of_exp(−ΔH/RT)_per_s": 13.9}}}, "species": [{"species": "PH2Me", "name": "methylphosphine", "formula": "CH5P", "spin": "singlet", "starts_relaxed": {"by the learned potential": 24, "by DFT, until clearly higher": 3}, "in_PBE0-D3(BJ)": {"bonds_to_the_centre": [{"ligand": "H", "count": 2, "distances_Å": {"P–H": 1.42}, "bond_order": 0.98, "relaxed_force_constant_N_per_m": 329, "ligand's_intrinsic_charge_e": -0.01}, {"ligand": "Me", "count": 1, "distances_Å": {"P–C": 1.85}, "bond_order": 1.01, "relaxed_force_constant_N_per_m": 281, "ligand's_intrinsic_charge_e": -0.15}], "angles_degrees": {"C–P–H": [98], "H–P–H": [93]}, "centre's_charge_e": {"intrinsic": 0.17, "Bader": 1.5}, "dipole_moment_D": 1.22, "highest_filled_level_eV": -7.18, "orbital_gap_eV": 6.88, "zero_point_energy_kJ_per_mol": 142.9, "entropy_at_298_K_J_per_mol_K": 258, "strongest_harmonic_infrared_bands_[cm⁻¹,km/mol]": [[988, 36], [1034, 18], [1107, 15], [1467, 12], [2396, 126]], "atoms_Å": "P 0.000 0.000 0.000; H -0.877 -1.117 -0.025; H -0.855 0.783 -0.820; C -0.521 0.691 1.635; H -0.108 0.063 2.426; H -1.600 0.755 1.759; H -0.090 1.686 1.746"}}, {"species": "PH", "name": "phosphorus monohydride", "formula": "HP", "spin": "triplet", "⟨S²⟩_in_ωB97M-V": 2.004, "spins_tried": ["singlet", "triplet"], "starts_relaxed": {"by the learned potential": 18, "by DFT, until clearly higher": 2}, "in_PBE0-D3(BJ)": {"bonds_to_the_centre": [{"ligand": "H", "count": 1, "distances_Å": {"P–H": 1.427}, "bond_order": 1.0, "relaxed_force_constant_N_per_m": 323, "ligand's_intrinsic_charge_e": 0.02}], "centre's_charge_e": {"intrinsic": -0.02, "Bader": 0.52}, "centre's_intrinsic_spin_population": 2.04, "dipole_moment_D": 0.44, "highest_filled_level_eV": -7.4, "orbital_gap_eV": 4.52, "zero_point_energy_kJ_per_mol": 14.2, "entropy_at_298_K_J_per_mol_K": 196, "strongest_harmonic_infrared_bands_[cm⁻¹,km/mol]": [[2372, 63]], "atoms_Å": "P 0.000 0.000 0.000; H -0.622 0.498 1.184"}}, {"species": "CH4", "name": "methane", "formula": "CH4", "smiles": "C", "spin": "singlet"}], "notes_on_the_results": {"doubts": ["The DFT code warned of the saddle in ωB97M-V (changed spin), so that method's value is less sure.", "The DFT code warned of the saddle in ωB97M(2) (changed spin), so that method's value is less sure.", "The DFT code warned of the saddle in r²SCAN-D4 (changed spin), so that method's value is less sure."]}, "run_times": ["search over shapes, conformers and spins, with the learned potential OrbMol-v2, 3 runs (2 to 7 atoms): 17 to 26 s each on 4 vCPUs (AMD EPYC).", "PBE0-D3(BJ) relaxations and vibrations, in the DFT code, 3 runs (2 to 7 atoms): 7 to 35 s each on 4 vCPUs (AMD EPYC).", "single points in four functionals, with PBE0's charges and bond orders, in the DFT code, 4 runs (2 to 7 atoms): 8 to 55 s each on 4 vCPUs (AMD EPYC).", "CCSD(T) in a triple-zeta basis, and MP2 in a quadruple-zeta one, in the DFT code, 4 runs (2 to 7 atoms): 4 to 12 s each on 4 vCPUs (AMD EPYC).", "search for the saddle point, with the learned potential OrbMol-v2 (7 atoms): 75 s on 4 vCPUs (AMD EPYC).", "PBE0-D3(BJ) saddle search and vibrations, in the DFT code (7 atoms): 190 s on 4 vCPUs (AMD EPYC)."]}